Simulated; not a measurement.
{"formula": "La2RhPd", "space_group": "Amm2", "property": "Bader charges", "method": {"name": "r²SCAN, with Bader's analysis of the density", "program": "our DFT code", "known_error": "In our tests on over 100 crystals, our DFT code's and VASP's mean charges of an element differed by 0.01 e in the median, and by about 0.3 e at most, in perchlorates, where our DFT code's match a calculation with all the electrons."}, "notes": ["A Bader charge is not an oxidation state: in a salt it's usually smaller, and in an alloy it also counts how the atoms share the space.", "Our own script averages the atoms' charges, and gives any maximum of the density on a bond between two like atoms of a non-metal or metalloid to those atoms.", "Electrons between the atoms, as in an electride, count as an atom's unless the density has a maximum there."], "values": {"mean_charges_e": {"La": 1.33, "Rh": -1.38, "Pd": -1.29}, "mean_basin_volumes_Å3": {"La": 22.7, "Rh": 26.6, "Pd": 26.2}}, "structure": {"cell": {"a": 4.426, "b": 3.999, "c": 11.087}, "sites": [["La", "2a", 0, 0, 0], ["La", "2b", 0.5, 0, 0.2752], ["Rh", "2a", 0, 0, 0.7401], ["Pd", "2b", 0.5, 0, 0.5571]], "relaxed_in": "r²SCAN", "starting_structure": "a calculated one from the Open Quantum Materials Database"}, "ground_state": {"method": "r²SCAN", "program": "our DFT code", "energy_above_hull_meV_per_atom": 15, "magnetic_order": "none"}, "notes_on_the_results": {"notes": ["The remaining notes are on the crystal's structure and ground state.", "The crystal lies 15 meV per atom above another structure of this formula, one built by analogy with a form of Hf₂RhPd, in space group C2/m."]}, "run_times": {"this_property": ["Our DFT code, r²SCAN single point with Bader charges (4 atoms, 2,112 k-points): 96 s on 4 vCPUs (Intel Xeon)."]}}